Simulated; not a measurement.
{"material": "amorphous Ga₀.₆Al₀.₄O₁.₀₉N₀.₂₇ on Si", "family": "amorphous insulators on silicon, germanium and other cubic channels", "design": {"channel": "Si", "host": "Ga", "guest": "Al", "share": 0.4, "nitrogen": 0.2}, "what": "one periodic stack of amorphous Ga₀.₆Al₀.₄O₁.₀₉N₀.₂₇ and Si(001), with two interfaces", "formula": "Al24Ga36N20O76Si88", "method": "A stack is periodic, with two abrupt interfaces on Si(001), and has no native oxide, interlayer, hydrogen or fixed charge. The insulator has just enough extra anions to take the electrons of the faces' cut bonds. The insulator was melted and quenched between the faces by the learned potential PET-MAD, with every mass set to 25 u, under restraints that keep the channel whole, its back bonds free of anions, the anions apart and the film unpolarised. Then r²SCAN relaxed it for up to about eight steps at one k-point, with the channel's inner planes held, and lined up the two sides by the potentials at their atoms. The insulator's edges are medians over 6 cells of the glass alone, which PET-MAD quenched and r²SCAN relaxed. They are from PBE0 with 1/ε∞ of exact exchange, in one snapshot of PET-MAD's zero-point and 300 K vibrations. The channel's edges are HSE06's at r²SCAN's lattice, with the valence edge raised as spin–orbit coupling raises r²SCAN's. The code is our DFT code, but for the channel's lattice and spin–orbit shift and the glass's ε∞, which are VASP's.", "check_against_measurements": {"summary": "This method failed its check, against internal photoemission from one group on 12 channels and photoemission from seven groups on silicon. Between channels, a change in the insulator's conduction edge over the channel's valence edge was 0.68 eV off (root mean square), where 0.5 was allowed and predicting no change gives 0.70. A change of insulator was 0.69 eV off for electrons, against 0.64, and 0.87 for holes, against 0.92. Without silica, both were about twice as far off as predicting no change. Against internal photoemission, the conduction edges of insulators other than silica lay 0.5 eV too low on silicon, on average, and 0.5 eV too high on germanium. Barriers for holes were 0.7 eV too high on average, and Al₂O₃'s and HfO₂'s on silicon 0.9 to 2.3 eV too high. Nine of the alloy channels weren't compared, SiGe among them. The channel's gap, which the barrier for electrons subtracts, is unchecked, as are the density, the permittivity and the bonds.", "properties": {}}, "caveats": ["The potential feels no long-range field, and it sets where the ions near the interface end up, and so the interface's dipole. Melting eight pairs again in r²SCAN moved their mean barriers by up to 0.7 eV, and the standard errors leave that out.", "A stack has a gap if r²SCAN gives it over 0.3 eV at its one k-point. The others are averaged in, and the mean is unsound if they are the majority.", "By our own rule, a cell is partly crystallised if its cations' strongest Bragg peak is over half a perfect crystal's. Glassy ones have 0.15 to 0.4 of it, and some lie between.", "The hybrid's gaps of these glasses can miss those of real films by about 2 eV either way. Silica's is 9.9 eV against a measured 8.9 (Afanas'ev and Stesmans, 2000)."], "this_stack": {"electron_barrier_ev": null, "hole_barrier_ev": null, "r2scan_gap_at_one_k_point_ev": 0.272}, "mean_of_all_stacks": {"electron_barrier_ev": null, "hole_barrier_ev": null, "percent_with_a_gap": 10.0}, "partly_crystallised": false, "strongest_bragg_peak_of_the_cations": 0.194, "mean_atom_of_the_channel_faces": {"bonds_to_insulator_anions": 2.0, "bonds_to_insulator_cations": 0.062, "bonds_along_the_face": 0.0, "share_with_under_four_bonds": 0.0}, "largest_force_left_ev_angstrom": 0.279, "quench_ps": 14.1, "structure_from_learned_potential": {"lattice_angstrom": [[10.88, 0.0, 0.0], [0.0, 10.88, 0.0], [0.0, 0.0, 32.029]], "sites_fractional": [["Si", 0.9659, 0.0021, 0.4275], ["Si", 0.2668, 0.2701, 0.4342], ["Si", 0.9831, 0.4689, 0.4293], ["Si", 0.2731, 0.756, 0.4292], ["Si", 0.4684, 0.9737, 0.4254], ["Si", 0.7683, 0.2685, 0.4279], ["Si", 0.4776, 0.4814, 0.4268], ["Si", 0.7703, 0.7858, 0.426], ["Si", 0.1245, 0.3681, 0.3848], ["Si", 0.3666, 0.1255, 0.3857], ["Si", 0.12, 0.8763, 0.3896], ["Si", 0.3723, 0.6204, 0.382], ["Si", 0.6237, 0.3749, 0.385], ["Si", 0.867, 0.1304, 0.3801], ["Si", 0.6181, 0.8739, 0.3823], ["Si", 0.8757, 0.6239, 0.3883], ["Si", 0.001, 0.249, 0.3398], ["Si", 0.2433, 0.9987, 0.3426], ["Si", 0.0008, 0.7493, 0.3434], ["Si", 0.2451, 0.4965, 0.3406], ["Si", 0.4988, 0.2468, 0.3421], ["Si", 0.7446, 0.9993, 0.3397], ["Si", 0.4984, 0.7456, 0.3397], ["Si", 0.7489, 0.5028, 0.3424], ["Si", 0.125, 0.125, 0.2972], ["Si", 0.375, 0.375, 0.2972], ["Si", 0.125, 0.625, 0.2972], ["Si", 0.375, 0.875, 0.2972], ["Si", 0.625, 0.125, 0.2972], ["Si", 0.875, 0.375, 0.2972], ["Si", 0.625, 0.625, 0.2972], ["Si", 0.875, 0.875, 0.2972], ["Si", 0.0, 0.0, 0.2548], ["Si", 0.25, 0.25, 0.2548], ["Si", 0.0, 0.5, 0.2548], ["Si", 0.25, 0.75, 0.2548], ["Si", 0.5, 0.0, 0.2548], ["Si", 0.75, 0.25, 0.2548], ["Si", 0.5, 0.5, 0.2548], ["Si", 0.75, 0.75, 0.2548], ["Si", 0.125, 0.375, 0.2123], ["Si", 0.375, 0.125, 0.2123], ["Si", 0.125, 0.875, 0.2123], ["Si", 0.375, 0.625, 0.2123], ["Si", 0.625, 0.375, 0.2123], ["Si", 0.875, 0.125, 0.2123], ["Si", 0.625, 0.875, 0.2123], ["Si", 0.875, 0.625, 0.2123], ["Si", 0.0, 0.25, 0.1698], ["Si", 0.25, 0.0, 0.1698], ["Si", 0.0, 0.75, 0.1698], ["Si", 0.25, 0.5, 0.1698], ["Si", 0.5, 0.25, 0.1698], ["Si", 0.75, 0.0, 0.1698], ["Si", 0.5, 0.75, 0.1698], ["Si", 0.75, 0.5, 0.1698], ["Si", 0.125, 0.125, 0.1274], ["Si", 0.375, 0.375, 0.1274], ["Si", 0.125, 0.625, 0.1274], ["Si", 0.375, 0.875, 0.1274], ["Si", 0.625, 0.125, 0.1274], ["Si", 0.875, 0.375, 0.1274], ["Si", 0.625, 0.625, 0.1274], ["Si", 0.875, 0.875, 0.1274], ["Si", 0.0019, 0.0005, 0.085], ["Si", 0.2502, 0.2511, 0.0849], ["Si", 0.0048, 0.5029, 0.0841], ["Si", 0.2515, 0.7435, 0.0869], ["Si", 0.5093, 0.9965, 0.0857], ["Si", 0.7526, 0.247, 0.0838], ["Si", 0.5021, 0.5022, 0.0841], ["Si", 0.7516, 0.7491, 0.0834], ["Si", 0.1354, 0.384, 0.0409], ["Si", 0.3873, 0.1278, 0.047], ["Si", 0.1313, 0.8704, 0.0468], ["Si", 0.3786, 0.6331, 0.0423], ["Si", 0.6309, 0.3779, 0.0422], ["Si", 0.8867, 0.1292, 0.0402], ["Si", 0.6295, 0.8759, 0.0396], ["Si", 0.8868, 0.6326, 0.0408], ["Si", 0.9857, 0.2878, 0.9994], ["Si", 0.2702, 0.9888, 0.0095], ["Si", 0.0051, 0.7719, 0.9969], ["Si", 0.2932, 0.4795, 0.9981], ["Si", 0.4943, 0.2599, 0.0008], ["Si", 0.786, 0.9784, 0.9996], ["Si", 0.4675, 0.7865, 0.9982], ["Si", 0.7728, 0.4916, 0.0012], ["O", 0.7501, 0.2836, 0.554], ["O", 0.7731, 0.1838, 0.6912], ["Al", 0.0548, 0.2001, 0.5005], ["O", 0.3927, 0.3678, 0.9925], ["O", 0.7463, 0.0184, 0.9519], ["Ga", 0.6125, 0.0887, 0.9216], ["Ga", 0.7453, 0.521, 0.7942], ["Al", 0.255, 0.4289, 0.9003], ["O", 0.0414, 0.2715, 0.9539], ["O", 0.5861, 0.5923, 0.8009], ["Ga", 0.4409, 0.1431, 0.7203], ["Ga", 0.2536, 0.8881, 0.7422], ["Al", 0.2662, 0.6239, 0.7593], ["Al", 0.7948, 0.8893, 0.4994], ["Al", 0.0738, 0.2769, 0.8213], ["O", 0.0089, 0.4324, 0.8128], ["N", 0.2906, 0.0643, 0.7368], ["Ga", 0.971, 0.7071, 0.7781], ["O", 0.5267, 0.3493, 0.8287], ["O", 0.5221, 0.0334, 0.4664], ["Al", 0.2649, 0.1777, 0.8689], ["O", 0.4904, 0.2048, 0.5295], ["Ga", 0.6659, 0.7556, 0.8025], ["O", 0.744, 0.4259, 0.8441], ["Ga", 0.8773, 0.4973, 0.7041], ["O", 0.1321, 0.6571, 0.7911], ["Ga", 0.0192, 0.9456, 0.5617], ["Al", 0.931, 0.2159, 0.677], ["N", 0.7268, 0.0701, 0.6144], ["O", 0.896, 0.8765, 0.9832], ["Al", 0.2323, 0.0942, 0.7927], ["O", 0.353, 0.1738, 0.8205], ["O", 0.5751, 0.6039, 0.6103], ["N", 0.271, 0.1868, 0.5828], ["Ga", 0.7954, 0.7348, 0.7054], ["N", 0.4652, 0.1414, 0.6581], ["Ga", 0.8417, 0.4153, 0.5365], ["Ga", 0.4889, 0.7337, 0.7148], ["Ga", 0.4427, 0.962, 0.6481], ["O", 0.9558, 0.2693, 0.8638], ["O", 0.9553, 0.8826, 0.7792], ["Ga", 0.1572, 0.5156, 0.8246], ["N", 0.957, 0.2653, 0.6227], ["Ga", 0.8245, 0.934, 0.6371], ["O", 0.7623, 0.5332, 0.5109], ["O", 0.3716, 0.8656, 0.44], ["Ga", 0.6366, 0.1891, 0.6531], ["Ga", 0.3069, 0.4174, 0.6965], ["Al", 0.522, 0.4902, 0.6441], ["O", 0.6594, 0.7686, 0.7437], ["Ga", 0.878, 0.921, 0.9167], ["O", 0.3743, 0.3783, 0.4427], ["Al", 0.1658, 0.1702, 0.7186], ["N", 0.7674, 0.7906, 0.9041], ["Ga", 0.7494, 0.6367, 0.6103], ["N", 0.8309, 0.6669, 0.8117], ["O", 0.0589, 0.5069, 0.4704], ["O", 0.7611, 0.6081, 0.6684], ["O", 0.7392, 0.8129, 0.6055], ["O", 0.5492, 0.1964, 0.9597], ["O", 0.301, 0.7584, 0.905], ["O", 0.266, 0.9703, 0.6393], ["Al", 0.1851, 0.5551, 0.4987], ["O", 0.2932, 0.442, 0.5284], ["O", 0.9382, 0.334, 0.7155], ["N", 0.8577, 0.9038, 0.4459], ["O", 0.9944, 0.9442, 0.6222], ["O", 0.0015, 0.3292, 0.5331], ["O", 0.7812, 0.2036, 0.7944], ["O", 0.8898, 0.9888, 0.8554], ["Ga", 0.6797, 0.2657, 0.8342], ["Al", 0.8863, 0.1344, 0.88], ["O", 0.6907, 0.9979, 0.5251], ["Ga", 0.6222, 0.85, 0.8685], ["Ga", 0.5321, 0.515, 0.8489], ["N", 0.7326, 0.4384, 0.7427], ["O", 0.1259, 0.1245, 0.8398], ["Al", 0.1934, 0.7319, 0.5819], ["O", 0.1633, 0.5601, 0.8806], ["Al", 0.1407, 0.7088, 0.9041], ["N", 0.3676, 0.8997, 0.9805], ["O", 0.0005, 0.0919, 0.466], ["O", 0.9736, 0.0642, 0.9225], ["O", 0.0063, 0.5216, 0.6631], ["O", 0.881, 0.3626, 0.4434], ["O", 0.5701, 0.6491, 0.8851], ["Ga", 0.1347, 0.1381, 0.9367], ["O", 0.1314, 0.7285, 0.6335], ["Ga", 0.0973, 0.2472, 0.5831], ["N", 0.5237, 0.9607, 0.8977], ["N", 0.115, 0.842, 0.7055], ["O", 0.8624, 0.5153, 0.5905], ["O", 0.2552, 0.0414, 0.9026], ["O", 0.3369, 0.6503, 0.5902], ["Al", 0.6027, 0.1297, 0.4996], ["O", 0.3769, 0.4095, 0.6372], ["N", 0.9411, 0.6524, 0.7242], ["N", 0.2163, 0.228, 0.4829], ["O", 0.0245, 0.1001, 0.7022], ["Al", 0.2529, 0.5062, 0.5762], ["N", 0.4642, 0.9063, 0.59], ["O", 0.4936, 0.5601, 0.6954], ["O", 0.537, 0.5535, 0.4651], ["O", 0.7281, 0.5532, 0.9588], ["Ga", 0.0381, 0.9349, 0.8296], ["O", 0.5882, 0.0833, 0.7402], ["Ga", 0.8352, 0.1872, 0.5872], ["O", 0.5694, 0.7129, 0.5371], ["O", 0.1843, 0.8865, 0.5643], ["O", 0.8705, 0.3813, 0.993], ["Al", 0.6622, 0.6735, 0.932], ["O", 0.2563, 0.2691, 0.9153], ["O", 0.9056, 0.8588, 0.5366], ["Al", 0.4844, 0.7198, 0.5808], ["Ga", 0.8769, 0.6983, 0.8685], ["Al", 0.0852, 0.6548, 0.6854], ["Al", 0.3384, 0.2417, 0.6345], ["Ga", 0.9083, 0.4317, 0.8624], ["Al", 0.4117, 0.6381, 0.9177], ["Ga", 0.5731, 0.4208, 0.7208], ["O", 0.7089, 0.2089, 0.4687], ["Ga", 0.635, 0.9477, 0.5773], ["Ga", 0.3816, 0.3345, 0.7957], ["N", 0.8182, 0.9083, 0.6963], ["N", 0.4258, 0.328, 0.7358], ["Ga", 0.3366, 0.2638, 0.5242], ["Ga", 0.9758, 0.9357, 0.7234], ["O", 0.0247, 0.1111, 0.5508], ["N", 0.5366, 0.8638, 0.6811], ["O", 0.2109, 0.3498, 0.8462], ["O", 0.3078, 0.4963, 0.7924], ["O", 0.0706, 0.732, 0.954], ["O", 0.2741, 0.5272, 0.9499], ["Ga", 0.6488, 0.9463, 0.7157], ["O", 0.2271, 0.2676, 0.6785], ["N", 0.3606, 0.7555, 0.7513], ["O", 0.9193, 0.5594, 0.8961], ["O", 0.1439, 0.6128, 0.5499], ["O", 0.6141, 0.3658, 0.6627], ["Ga", 0.3676, 0.9205, 0.9198], ["O", 0.1423, 0.4154, 0.6015], ["O", 0.7143, 0.7565, 0.4741], ["O", 0.2449, 0.6794, 0.4713], ["O", 0.7209, 0.1736, 0.8828], ["Ga", 0.3079, 0.006, 0.5806], ["Al", 0.1297, 0.8876, 0.6503], ["Ga", 0.7908, 0.2702, 0.7434], ["N", 0.5152, 0.7008, 0.9584], ["Al", 0.6403, 0.6257, 0.4986], ["O", 0.1871, 0.9372, 0.7983], ["O", 0.215, 0.5582, 0.7099], ["O", 0.1398, 0.2277, 0.7705], ["Al", 0.9864, 0.4424, 0.6171], ["O", 0.4007, 0.499, 0.8859], ["O", 0.1693, 0.0728, 0.9868], ["O", 0.034, 0.7949, 0.8704]]}, "structure_after_r2scan": {"lattice_angstrom": [[10.88, 0.0, 0.0], [0.0, 10.88, 0.0], [0.0, 0.0, 32.029]], "sites_fractional": [["Si", 0.9628, 0.0006, 0.4253], ["Si", 0.267, 0.2708, 0.4322], ["Si", 0.9843, 0.4699, 0.4277], ["Si", 0.2736, 0.7548, 0.4294], ["Si", 0.4693, 0.9726, 0.424], ["Si", 0.7681, 0.2692, 0.4261], ["Si", 0.4764, 0.4828, 0.4248], ["Si", 0.7675, 0.7848, 0.4248], ["Si", 0.1248, 0.3678, 0.3833], ["Si", 0.3662, 0.1254, 0.3846], ["Si", 0.1197, 0.8752, 0.3888], ["Si", 0.3704, 0.6219, 0.3804], ["Si", 0.6234, 0.3758, 0.3832], ["Si", 0.8643, 0.1303, 0.3779], ["Si", 0.6169, 0.8727, 0.3808], ["Si", 0.8752, 0.6244, 0.3875], ["Si", 0.0006, 0.2487, 0.3393], ["Si", 0.2434, 0.9977, 0.3424], ["Si", 0.0006, 0.7493, 0.3432], ["Si", 0.2449, 0.4963, 0.3401], ["Si", 0.4984, 0.2464, 0.3418], ["Si", 0.7432, 0.9978, 0.3391], ["Si", 0.4974, 0.7453, 0.3391], ["Si", 0.7498, 0.5028, 0.3419], ["Si", 0.125, 0.125, 0.2972], ["Si", 0.375, 0.375, 0.2972], ["Si", 0.125, 0.625, 0.2972], ["Si", 0.375, 0.875, 0.2972], ["Si", 0.625, 0.125, 0.2972], ["Si", 0.875, 0.375, 0.2972], ["Si", 0.625, 0.625, 0.2972], ["Si", 0.875, 0.875, 0.2972], ["Si", 0.0, 0.0, 0.2548], ["Si", 0.25, 0.25, 0.2548], ["Si", 0.0, 0.5, 0.2548], ["Si", 0.25, 0.75, 0.2548], ["Si", 0.5, 0.0, 0.2548], ["Si", 0.75, 0.25, 0.2548], ["Si", 0.5, 0.5, 0.2548], ["Si", 0.75, 0.75, 0.2548], ["Si", 0.125, 0.375, 0.2123], ["Si", 0.375, 0.125, 0.2123], ["Si", 0.125, 0.875, 0.2123], ["Si", 0.375, 0.625, 0.2123], ["Si", 0.625, 0.375, 0.2123], ["Si", 0.875, 0.125, 0.2123], ["Si", 0.625, 0.875, 0.2123], ["Si", 0.875, 0.625, 0.2123], ["Si", 0.0, 0.25, 0.1698], ["Si", 0.25, 0.0, 0.1698], ["Si", 0.0, 0.75, 0.1698], ["Si", 0.25, 0.5, 0.1698], ["Si", 0.5, 0.25, 0.1698], ["Si", 0.75, 0.0, 0.1698], ["Si", 0.5, 0.75, 0.1698], ["Si", 0.75, 0.5, 0.1698], ["Si", 0.125, 0.125, 0.1274], ["Si", 0.375, 0.375, 0.1274], ["Si", 0.125, 0.625, 0.1274], ["Si", 0.375, 0.875, 0.1274], ["Si", 0.625, 0.125, 0.1274], ["Si", 0.875, 0.375, 0.1274], ["Si", 0.625, 0.625, 0.1274], ["Si", 0.875, 0.875, 0.1274], ["Si", 0.0016, 0.0002, 0.0847], ["Si", 0.2494, 0.2515, 0.0842], ["Si", 0.0063, 0.5013, 0.084], ["Si", 0.2526, 0.7412, 0.0864], ["Si", 0.5042, 0.9988, 0.0849], ["Si", 0.7516, 0.2487, 0.0842], ["Si", 0.503, 0.5009, 0.0836], ["Si", 0.7513, 0.7483, 0.0835], ["Si", 0.1314, 0.3807, 0.0388], ["Si", 0.3813, 0.1279, 0.0442], ["Si", 0.129, 0.8659, 0.0465], ["Si", 0.3801, 0.6313, 0.0404], ["Si", 0.631, 0.376, 0.0411], ["Si", 0.8857, 0.1332, 0.0405], ["Si", 0.6225, 0.8705, 0.0398], ["Si", 0.8856, 0.6288, 0.0412], ["Si", 0.9834, 0.2846, 0.9958], ["Si", 0.2649, 0.9832, 0.0087], ["Si", 0.9966, 0.771, 0.9973], ["Si", 0.2891, 0.4782, 0.9977], ["Si", 0.4908, 0.263, 0.9996], ["Si", 0.7732, 0.9843, 0.0045], ["Si", 0.468, 0.7821, 0.9943], ["Si", 0.7754, 0.4887, 0.0013], ["O", 0.737, 0.2802, 0.5503], ["O", 0.7695, 0.1964, 0.6875], ["Al", 0.0537, 0.1985, 0.4972], ["O", 0.3905, 0.371, 0.989], ["O", 0.734, 0.0206, 0.9556], ["Ga", 0.6059, 0.0913, 0.922], ["Ga", 0.7318, 0.5195, 0.7916], ["Al", 0.2586, 0.4346, 0.8952], ["O", 0.0384, 0.2528, 0.9504], ["O", 0.5704, 0.589, 0.7976], ["Ga", 0.4203, 0.1501, 0.7155], ["Ga", 0.2365, 0.896, 0.7385], ["Al", 0.2492, 0.6381, 0.7553], ["Al", 0.7877, 0.891, 0.4977], ["Al", 0.0784, 0.2825, 0.8219], ["O", 0.0081, 0.4342, 0.8115], ["N", 0.2784, 0.0688, 0.7348], ["Ga", 0.9546, 0.702, 0.7753], ["O", 0.5169, 0.3524, 0.8312], ["O", 0.529, 0.0349, 0.4633], ["Al", 0.2758, 0.1675, 0.8702], ["O", 0.4838, 0.2045, 0.5258], ["Ga", 0.6486, 0.7503, 0.802], ["O", 0.7475, 0.4132, 0.8369], ["Ga", 0.8658, 0.4976, 0.7008], ["O", 0.1188, 0.6641, 0.7878], ["Ga", 0.0148, 0.9453, 0.558], ["Al", 0.9254, 0.2222, 0.6749], ["N", 0.7078, 0.0679, 0.6148], ["O", 0.8845, 0.8801, 0.9867], ["Al", 0.2252, 0.0982, 0.7926], ["O", 0.3557, 0.1665, 0.8193], ["O", 0.5641, 0.6032, 0.6093], ["N", 0.2596, 0.1859, 0.5795], ["Ga", 0.7837, 0.7328, 0.7035], ["N", 0.4413, 0.144, 0.6536], ["Ga", 0.8329, 0.4101, 0.5327], ["Ga", 0.4721, 0.7326, 0.7106], ["Ga", 0.4273, 0.9641, 0.6447], ["O", 0.9534, 0.2688, 0.8617], ["O", 0.94, 0.8738, 0.7724], ["Ga", 0.1525, 0.5243, 0.8207], ["N", 0.9434, 0.265, 0.6193], ["Ga", 0.814, 0.9321, 0.6329], ["O", 0.758, 0.5261, 0.5044], ["O", 0.3727, 0.8646, 0.4388], ["Ga", 0.6166, 0.176, 0.6595], ["Ga", 0.2904, 0.422, 0.7108], ["Al", 0.5009, 0.4857, 0.64], ["O", 0.6448, 0.7708, 0.7411], ["Ga", 0.86, 0.9149, 0.9278], ["O", 0.3737, 0.3791, 0.4389], ["Al", 0.1552, 0.1773, 0.7178], ["N", 0.758, 0.8002, 0.9025], ["Ga", 0.7358, 0.635, 0.6078], ["N", 0.8144, 0.6668, 0.8083], ["O", 0.0614, 0.5055, 0.4684], ["O", 0.7498, 0.6083, 0.6656], ["O", 0.7293, 0.8118, 0.6016], ["O", 0.5431, 0.2055, 0.9566], ["O", 0.2745, 0.765, 0.9052], ["O", 0.2525, 0.9667, 0.6354], ["Al", 0.1849, 0.5511, 0.4992], ["O", 0.2913, 0.4402, 0.5273], ["O", 0.9327, 0.3382, 0.7142], ["N", 0.853, 0.9046, 0.4434], ["O", 0.9833, 0.9457, 0.6181], ["O", 0.9893, 0.3238, 0.5288], ["O", 0.7382, 0.1951, 0.7868], ["O", 0.8883, 0.0154, 0.8369], ["Ga", 0.6678, 0.2608, 0.8328], ["Al", 0.8809, 0.1285, 0.8736], ["O", 0.6858, 0.0002, 0.5239], ["Ga", 0.619, 0.8644, 0.8672], ["Ga", 0.5326, 0.5165, 0.85], ["N", 0.7212, 0.4429, 0.7384], ["O", 0.1368, 0.138, 0.8406], ["Al", 0.1861, 0.7267, 0.5796], ["O", 0.1562, 0.5625, 0.8777], ["Al", 0.1154, 0.7116, 0.9002], ["N", 0.3658, 0.8966, 0.9797], ["O", 0.9982, 0.0955, 0.4615], ["O", 0.9592, 0.0451, 0.9148], ["O", 0.9916, 0.5228, 0.6586], ["O", 0.8814, 0.3631, 0.4394], ["O", 0.6333, 0.616, 0.8781], ["Ga", 0.1156, 0.1114, 0.9345], ["O", 0.1165, 0.7277, 0.6301], ["Ga", 0.0837, 0.2437, 0.5795], ["N", 0.5123, 0.9717, 0.8942], ["N", 0.102, 0.8436, 0.7013], ["O", 0.8477, 0.5124, 0.5867], ["O", 0.2484, 0.0385, 0.9034], ["O", 0.3308, 0.6535, 0.5889], ["Al", 0.602, 0.1334, 0.4982], ["O", 0.3671, 0.4138, 0.618], ["N", 0.9296, 0.6505, 0.7208], ["N", 0.2142, 0.2294, 0.4801], ["O", 0.0173, 0.1048, 0.6996], ["Al", 0.2596, 0.4951, 0.5784], ["N", 0.4531, 0.9081, 0.5861], ["O", 0.4646, 0.5518, 0.6922], ["O", 0.5324, 0.5579, 0.4627], ["O", 0.7226, 0.5645, 0.9625], ["Ga", 0.019, 0.925, 0.8231], ["O", 0.5826, 0.0935, 0.7199], ["Ga", 0.8044, 0.196, 0.5907], ["O", 0.5673, 0.7091, 0.5365], ["O", 0.1773, 0.8814, 0.561], ["O", 0.8723, 0.3822, 0.9859], ["Al", 0.6563, 0.6669, 0.9289], ["O", 0.2694, 0.2799, 0.9087], ["O", 0.9014, 0.8584, 0.5331], ["Al", 0.4772, 0.7218, 0.5795], ["Ga", 0.8549, 0.6978, 0.8662], ["Al", 0.0703, 0.6549, 0.6814], ["Al", 0.3255, 0.2532, 0.6297], ["Ga", 0.9035, 0.4311, 0.8602], ["Al", 0.3711, 0.6416, 0.9227], ["Ga", 0.5597, 0.4212, 0.7186], ["O", 0.7095, 0.2108, 0.4669], ["Ga", 0.6217, 0.9516, 0.5754], ["Ga", 0.3707, 0.3356, 0.7992], ["N", 0.8069, 0.9049, 0.6917], ["N", 0.4191, 0.3239, 0.738], ["Ga", 0.3294, 0.264, 0.5235], ["Ga", 0.9632, 0.9357, 0.7192], ["O", 0.0369, 0.1061, 0.5451], ["N", 0.5222, 0.8584, 0.6755], ["O", 0.2247, 0.3673, 0.8381], ["O", 0.295, 0.4994, 0.7802], ["O", 0.0419, 0.7435, 0.9495], ["O", 0.2674, 0.5304, 0.9488], ["Ga", 0.6373, 0.9371, 0.7099], ["O", 0.2233, 0.2842, 0.6796], ["N", 0.3467, 0.7662, 0.7468], ["O", 0.913, 0.5625, 0.8925], ["O", 0.14, 0.6053, 0.5491], ["O", 0.5858, 0.3605, 0.6621], ["Ga", 0.3625, 0.9173, 0.9203], ["O", 0.1291, 0.4102, 0.5974], ["O", 0.7092, 0.7572, 0.4725], ["O", 0.2456, 0.676, 0.4707], ["O", 0.7155, 0.1666, 0.8799], ["Ga", 0.2956, 0.0068, 0.5774], ["Al", 0.1168, 0.8864, 0.6463], ["Ga", 0.7804, 0.2754, 0.7408], ["N", 0.5038, 0.7094, 0.9484], ["Al", 0.6368, 0.6252, 0.497], ["O", 0.1675, 0.9448, 0.7937], ["O", 0.1994, 0.5672, 0.7064], ["O", 0.134, 0.2324, 0.7696], ["Al", 0.9759, 0.4434, 0.6128], ["O", 0.3944, 0.5265, 0.883], ["O", 0.1529, 0.0463, 0.9836], ["O", 0.017, 0.7893, 0.8625]]}, "definitions": "The barrier for holes is the channel's valence edge less the insulator's, and that for electrons is the insulator's conduction edge less the channel's. By our own rule, the glass's valence edge passes over one filled level for every 20 anions, which in oxides usually puts it 0.2 to 0.7 eV under the highest, and with nitrogen can put it further. Its conduction edge passes over up to as many empty levels that are spread over fewer than ten atoms.", "notes_on_the_results": {"why_null": "Most of this design's stacks have no gap, so charge can cross their interfaces and pin the line-up. The mean barriers are left null, as are those of each stack with no gap."}, "run_times": ["r²SCAN and HSE06 on the channel's crystal in our DFT code (8 atoms): 26 s on 16 vCPUs (Intel Xeon).", "melt, quench and vibrations of the glass with PET-MAD, 6 runs (130 atoms): 3,123 to 5,122 s each on 4 vCPUs (AMD EPYC).", "r²SCAN relaxation of the glass in our DFT code, 6 runs (130 atoms): 196 to 687 s each on 16 vCPUs (AMD EPYC).", "levels of the glass in our DFT code, once with HSE06 and twice with dielectric-dependent PBE0, 6 runs (130 atoms): 336 to 909 s each on 16 vCPUs (AMD EPYC, Intel Xeon).", "melt and quench of the insulator on the channel with PET-MAD, 10 runs (244 atoms): 573 to 1,745 s each on 16 vCPUs (AMD EPYC, Intel Xeon).", "r²SCAN relaxation of the stack in our DFT code, 10 runs (244 atoms): 119 to 172 s each on 16 vCPUs (AMD EPYC, Intel Xeon)."]}